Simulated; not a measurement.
{"formula": "CoNi6Rh", "space_group": "P4/mmm", "property": "magnetic moments under pressure", "method": {"name": "r²SCAN, from cells of slightly less and more volume with the shape and atoms relaxed, at 0 K", "program": "dft", "known_error": "In our tests of r²SCAN on three strongly magnetic metals, the net moment's fall with pressure was within 12% of the measured one in two of them, but three times too small in YFe₂, and in 29 crystals whose d ln m/d ln V was 1 or more, another meta-GGA found no magnetic order in half, and typically differed by a factor of two in the rest."}, "notes": ["The remaining notes are on the crystal's structure and ground state.", "r²SCAN puts the magnetic metals Cr, Fe and Co too low in energy beside many of their compounds, so one that has been made can seem unstable, most of all where that element is among its competing phases.", "r²SCAN can give a metal moments that are too large, or that the real one lacks, and can choose the wrong order."], "caution": "The crystal's structure or ground state is in some doubt; see the notes after the results.", "values": {"log_moment_slope_with_log_volume": 0.66, "hydrostatic_bulk_modulus_GPa": 219}, "structure": {"cell": {"a": 3.564, "c": 6.979}, "sites": [["Co", "1a", 0, 0, 0], ["Ni", "1c", 0.5, 0.5, 0], ["Ni", "1d", 0.5, 0.5, 0.5], ["Ni", "4i", 0, 0.5, 0.2406], ["Rh", "1b", 0, 0, 0.5]], "relaxed_in": "r²SCAN", "starting_structure": "a calculated one from the Alexandria database"}, "ground_state": {"method": "r²SCAN", "program": "dft", "energy_above_hull_meV_per_atom": 18, "magnetic_order": "ferromagnetic"}, "notes_on_the_results": {"notes": ["With 2% less and more volume (steps of 0.02 in ln V), and the shape and atoms relaxed, in the same magnetic order, the pressure changes by +4.60 and −4.15 GPa, which is a bulk modulus of 219 GPa. Each 1% of volume changes a by 0.35% and c by 0.30%.", "The integral of the spin density's size, which is 1.10 μB per atom, changes by −1.29% when squeezed and by +1.35% when stretched, so d ln m/d ln V is 0.66. The net moment changes by −0.076 and +0.084 μB per formula unit.", "The remaining notes are on the crystal's structure and ground state.", "The ground state leaves out spin–orbit coupling, which is strong on Rh, and can change or remove the moments, and with them the order and any gap."]}, "run_times": {"this_property": ["r²SCAN relaxation in a fixed cell, 7 runs (8 atoms, 968 k-points, spin-polarised): from 11 s (1 step) to 33 s (2 steps) on 16 vCPUs, summing to 2.2 min."]}}